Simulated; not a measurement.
{"formula": "BaPb2O2S", "space_group": "P2_1/m", "property": "relaxed structure and formation energy", "method": {"name": "r²SCAN+rVV10", "program": "dft"}, "notes": ["A learned potential took the relaxation's first steps, and DFT finished it. No distortion of lower symmetry was looked for, except any that an order of spins or orbitals brings, so the crystal may be unstable against one.", "The values with spin–orbit coupling rest on a further run, with no atom moved. All the others leave it out. In our tests on four compounds of Pb, formation energies lay 0.12 eV per atom below measured enthalpies on average without the coupling, and 0.03 below with it.", "The hull is built from a list of measured and predicted phases of these elements, in the same method. Most of those were relaxed by a learned potential and then loosely by DFT, which in a few left the potential's cell as it was.", "Without spin–orbit coupling, which lowers free atoms of Tl, Pb, Bi and Po, the cohesive energy is too high.", "A label such as Pb1 counts that element's sites, in the structure's order.", "The formation energy is relative to bcc Ba, fcc Pb, O₂ molecules and orthorhombic S₈.", "Our list of phases has no other structure of this formula, so none was compared.", "The gap in r²SCAN+rVV10 is typically 20 to 30% too narrow, by our tests.", "With spin–orbit coupling a gap in r²SCAN+rVV10 is usually too narrow, so it needn't be nearer the real one than the gap without."], "values": {"formation_energy_eV_per_atom": -1.674, "energy_above_hull_meV_per_atom": 0, "cohesive_energy_eV_per_atom": 4.54, "band_gap_eV": 2.61, "gap_is_direct": false, "least_direct_gap_eV": 2.73, "density_g_per_cm3": 7.14, "volume_Å3_per_atom": 23.87, "magnetic_order": "none", "formation_energy_with_spin_orbit_eV_per_atom": -1.61, "band_gap_with_spin_orbit_eV": 2.44, "least_direct_gap_with_spin_orbit_eV": 2.54, "dimensions_of_bonding": 3, "is_polar": false, "nearest_neighbours_Å": {"Pb–O": 2.19, "Ba–O": 2.64, "Pb–S": 2.7}, "neighbours": {"Ba": "4 O (2 at 2.64 and 2 at 2.70 Å), 3 S (1 at 3.31 and 2 at 3.61 Å) and 1 Pb at 3.60 Å", "Pb1": "2 O at 2.19 Å (89° apart) and 1 S at 2.70 Å [PbO₂S trigonal pyramid]", "Pb2": "2 O at 2.19 Å (85° apart) and 1 S at 2.81 Å [PbO₂S trigonal pyramid]", "O": "2 Pb at 2.19 Å (116° apart) and 2 Ba at 2.64 and 2.70 Å", "S": "2 Pb at 2.70 and 2.81 Å (89° apart) and 3 Ba (1 at 3.31 and 2 at 3.61 Å)"}, "shortest_distances_of_other_pairs_Å": {"Pb–Pb": 3.51}, "lowest_mixture_of_other_formulas": [{"formula": "BaSO4", "space_group": "Pnma", "share_of_atoms": 0.5, "formation_energy_eV_per_atom": -2.515, "structure_is_from": "the Materials Project"}, {"formula": "Pb", "share_of_atoms": 0.333}, {"formula": "BaS", "space_group": "Fm-3m", "share_of_atoms": 0.167, "formation_energy_eV_per_atom": -2.448, "structure_is_from": "the Materials Project"}], "energy_above_that_mixture_meV_per_atom": -8}, "structure": {"cell": {"a": 7.049, "b": 6.052, "c": 7.14, "beta": 109.91}, "sites": [["Ba", "2e", 0.1948, 0.25, 0.4577], ["Pb", "2e", 0.0795, 0.25, 0.9269], ["Pb", "2e", 0.633, 0.25, 0.123], ["O", "4f", 0.1348, 0.5044, 0.733], ["S", "2e", 0.6748, 0.25, 0.7452]], "relaxed_in": "r²SCAN+rVV10", "before_relaxation": {"source": "a calculated one from the Alexandria database", "space_group": "P2_1/m", "cell": {"a": 7.289, "b": 6.192, "c": 7.401, "beta": 112.05}, "sites": [["Ba", "2e", 0.1915, 0.25, 0.4661], ["Pb", "2e", 0.0814, 0.25, 0.9259], ["Pb", "2e", 0.6411, 0.25, 0.1108], ["O", "4f", 0.1312, 0.5031, 0.734], ["S", "2e", 0.6784, 0.25, 0.7481]]}}, "notes_on_the_results": {"notes": ["Through its 4 O and 3 S, Ba shares edges with 4 Ba and 4 Pb, and corners with 2 Ba and 6 Pb. Through its 2 O and 1 S, Pb1 shares edges with 3 Ba, and corners with 1 Ba and 3 Pb (Pb–O/S–Pb 89 to 116°). Through its 2 O and 1 S, Pb2 shares an edge with 1 Ba, and corners with 5 Ba and 3 Pb (Pb–O/S–Pb 89 to 116°).", "No moments survive from a start with parallel spins.", "The band gap is indirect, from a point near k = (0.29, 0, 0.39) to a point near k = (0.12, 0.22, −0.43). At their nearest, the two edges' k-points lie 0.30 Å⁻¹ apart. The least direct gap lies at a point near k = (0.17, 0.2, −0.45). Here k is in the reciprocal axes of the conventional cell."], "on_the_method": {"known_error": "On compounds with a large volume per atom in our tests, it missed measured formation enthalpies by 0.06 eV per atom and volumes by 1.7% on average. Its competing phases and elements may have used any of our builds. Put on one zero, their energies agreed within 0.13 meV per atom in nine of ten, but about one magnetic run in fifty ended in another state."}}, "run_times": {"relaxation_and_ground_state": ["The learned potential PET-MAD, first guess at the structure, which DFT may not use (12 atoms): 14 s on 4 vCPUs (Intel Xeon).", "r²SCAN+rVV10 single point, 2 runs (12 atoms): 13 s (24 k-points) and 25 s (36 k-points, spin-polarised) on 4 vCPUs (Intel Xeon).", "r²SCAN+rVV10 single point (12 atoms, 150 k-points): 14 s on 16 vCPUs (Intel Xeon).", "r²SCAN+rVV10 relaxation (12 atoms, 36 k-points, 7 steps): 12 s on 16 vCPUs (Intel Xeon).", "r²SCAN+rVV10 single point with band energies, 3 runs (12 atoms, 36 k-points): from 7 s (bands at 34 k-points) to 13 s (bands at 100 k-points) on 16 vCPUs, summing to 29 s.", "r²SCAN+rVV10 single point with band energies (12 atoms, 36 k-points, bands at 15 k-points): 20 s on 4 vCPUs (Intel Xeon).", "r²SCAN+rVV10+SOC single point with band energies, 2 runs (12 atoms, 24 k-points): 10 s (bands at 16 k-points) and 13 s (with a search for the band edges over many further k-points) on 16 vCPUs (Intel Xeon).", "Together these used 26 vCPU-minutes."]}}